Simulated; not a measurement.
{"formula": "CrSnS2", "space_group": "R-3m", "property": "magnetic moments under pressure", "method": {"name": "r²SCAN, from cells of slightly less and more volume with the shape and atoms relaxed, at 0 K", "program": "dft", "known_error": "In our tests of r²SCAN on three strongly magnetic metals, the net moment's fall with pressure was within 12% of the measured one in two of them, but three times too small in YFe₂, and in 29 crystals whose d ln m/d ln V was 1 or more, another meta-GGA found no magnetic order in half, and typically differed by a factor of two in the rest."}, "notes": ["The values leave out spin–orbit coupling.", "The remaining notes are on the crystal's structure and ground state.", "Without a U, r²SCAN can turn an insulating sulfide or selenide with moments into a metal, as r²SCAN did GaV₄S₈ in our tests, though most such metals had no gap in HSE06 either.", "r²SCAN can give a metal moments that are too large, or that the real one lacks, and can choose the wrong order."], "caution": "The crystal's structure or ground state is in some doubt; see the notes after the results.", "structure": {"cell": {"a": 3.453, "c": 24.273}, "sites": [["Cr", "3a", 0, 0, 0], ["Sn", "3b", 0, 0, 0.5], ["S", "6c", 0, 0, 0.3871]], "relaxed_in": "r²SCAN", "starting_structure": "a calculated one from the Alexandria database"}, "values": {"log_moment_slope_with_log_volume": 0.39, "hydrostatic_bulk_modulus_GPa": 65.5}, "ground_state": {"method": "r²SCAN", "program": "dft", "energy_above_hull_meV_per_atom": 38, "magnetic_order": "antiferromagnetic"}, "notes_on_the_results": {"notes": ["With 2% less and more volume (steps of 0.02 in ln V), and the shape and atoms relaxed, in the same magnetic order, the pressure changes by +1.36 and −1.26 GPa, which is a bulk modulus of 65.5 GPa. Each 1% of volume changes a by 0.41% and c by 0.18%.", "The integral of the spin density's size, which is 0.81 μB per atom, changes by −0.79% when squeezed and by +0.78% when stretched, so d ln m/d ln V is 0.39.", "The remaining notes are on the crystal's structure and ground state.", "In its magnetic order, a distortion strains the crystal by up to 0.5% and shifts atoms by up to 0.03 Å, which is averaged out in the structure that is given."]}, "run_times": {"this_property": ["r²SCAN relaxation in a fixed cell, 9 runs (16 atoms, 270 k-points, spin-polarised): from 33 s (3 steps) to 2.5 min (4 steps) on 16 vCPUs, summing to 9.5 min."]}}